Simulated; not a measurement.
{"formula": "NaAgPdF6", "space_group": "P-31c", "property": "orbital make-up of the electronic states", "method": {"name": "r²SCAN, with Löwdin's projections of the states", "program": "our DFT code", "known_error": "In our tests on 61 crystals, our DFT code and VASP agreed within 0.05 eV on a centre and 1 point on a share nine times in ten, but another choice of orbitals often changes a share by 10 to 60% of itself, and typically moves a centre by 0.1 eV, or by 0.3 for an early metal's d and 0.7 for a metal's p."}, "notes": ["Our DFT code projects the states on free atoms' orbitals, made orthogonal by Löwdin's method, and our own script averages over energy, so counts and shares are approximate.", "A shell's centre is the mean energy of the middle 80% of its filled states, over all its element's atoms, and its marks are the means around their 10% and 90% points. Its count includes its share of the bonds, so a formally empty shell has one too.", "What a shell has below the lowest energy that is counted, as in the 2s bands of N, O and F, is left out, so its count can be short.", "Energies are from the valence-band top, and states are counted down to −12 eV. A shell may have gaps between its marks, so its centre is a mean and needn't be a level. Weight in a distant band can pull a mark far out, and the centre too.", "The shares of the highest filled and the lowest empty state are means over any states that are degenerate with them. Those within 0.3 eV can differ, since a flatter band nearby can outweigh that state.", "The rest of the states lies in shells that aren't named, such as most elements' outer s, or in no orbital, as between the atoms. Most metals' empty p shells aren't projected on, so their neighbours' counts and shares take in part of that weight.", "The remaining notes are on the crystal's structure and ground state.", "r²SCAN puts Cu's and Ag's filled d levels too high, so such a compound's gap is typically 1 to 2 eV too narrow, and can close."], "structure": {"cell": {"a": 5.595, "c": 9.365}, "sites": [["Na", "2c", "1/3", "2/3", 0.25], ["Ag", "2b", 0, 0, 0], ["Pd", "2d", "2/3", "1/3", 0.25], ["F", "12i", 0.0466, 0.3787, 0.6343]], "relaxed_in": "r²SCAN", "starting_structure": "a calculated one from the Alexandria database"}, "values": {"filled_shells": {"Ag 4d": {"electrons_per_atom": 9.8, "centre_eV": -0.93, "lower_mark_eV": -2.9, "upper_mark_eV": -0.2}, "Pd 4d": {"electrons_per_atom": 7.6, "centre_eV": -4.12, "lower_mark_eV": -6.7, "upper_mark_eV": -1.3}, "F 2p": {"electrons_per_atom": 5.6, "centre_eV": -3.92, "lower_mark_eV": -6.1, "upper_mark_eV": -2.0}}, "shares_within_0.3_eV_of_the_valence_band_top_percent": {"Ag 4d": 73, "F 2p": 21, "Pd 4d": 5, "the rest": 2}, "shares_within_0.3_eV_of_the_conduction_band_bottom_percent": {"Pd 4d": 51, "F 2p": 40, "Ag 4d": 2, "the rest": 7}, "shares_of_the_highest_filled_state_percent": {"Ag 4d": 70, "F 2p": 24, "Pd 4d": 5, "the rest": 1}, "shares_of_the_lowest_empty_state_percent": {"Pd 4d": 52, "F 2p": 37, "the rest": 11}}, "ground_state": {"method": "r²SCAN", "program": "our DFT code", "energy_above_hull_meV_per_atom": 6, "magnetic_order": "none"}, "run_times": {"this_property": ["Our DFT code, r²SCAN single point with density of states (18 atoms, 75 k-points, 864-point k-mesh for the density of states): 20 s on 16 vCPUs (Intel Xeon)."]}}